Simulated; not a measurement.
{"formula": "CsPbBr3", "space_group": "Pnma", "property": "surface energy and band edges", "of": {"face": "(1 0 0)", "termination": "Br (out of PbBr), with Br at 0.33 Å, Pb (out of PbBr) at 1.70 Å and Cs at 2.41 Å beneath it as cut"}, "method": {"name": "r²SCAN+rVV10 on a slab", "program": "dft"}, "notes": ["The cut isn't flat, but goes round some atoms.", "The cut breaks 15.8 Cs–Br (3.65 to 3.80 Å) bonds per nm², for the two new faces together.", "The slab is bare and stoichiometric. A learned potential (PET-OMat) chose its cut and starting positions, from which r²SCAN+rVV10 relaxed it, with its middle held.", "The values leave out spin–orbit coupling.", "The remaining notes are on the crystal's structure and ground state.", "Without spin–orbit coupling, the gap in r²SCAN+rVV10 of a halide of Tl or Pb is typically about 10% too narrow.", "With spin–orbit coupling a gap in r²SCAN+rVV10 is usually too narrow, so it needn't be nearer the real one than the gap without."], "caution": "Some of these results are doubtful; see the notes after them.", "structure": {"cell": {"a": 9.678, "b": 4.562, "c": 16.691}, "sites": [["Cs", "4c", 0.088, 0.25, 0.171], ["Pb", "4c", 0.3379, 0.25, 0.9375], ["Br", "4c", 0.1969, 0.25, 0.7873], ["Br", "4c", 0.3373, 0.25, 0.5011], ["Br", "4c", 0.4684, 0.25, 0.1151]], "relaxed_in": "r²SCAN+rVV10", "starting_structure": "a calculated one from the Materials Project", "slab": {"atoms": 60, "thickness_A": 29.0, "surface_cell": {"a": 4.56, "b": 16.69, "gamma": 90.0}}}, "values": {"surface_energy_J_per_m2": null, "ionisation_energy_eV": null, "electron_affinity_eV": null}, "ground_state": {"method": "r²SCAN+rVV10", "program": "dft", "energy_above_hull_meV_per_atom": 0, "magnetic_order": "none"}, "notes_on_the_results": {"notes": ["More than 3.5 Å below the face, neighbouring atoms move 0.5 Å against each other as the slab relaxes, so it may no longer be a piece of this crystal. So its figures are unreliable, and none is given as a value.", "The remaining notes are on the crystal's structure and ground state.", "Another structure of this formula, a measured one (COD 4510745) in space group Pnma too but with its atoms arranged differently, lies 14 meV per atom above the crystal."], "on_the_method": {"known_error": "None applies, since it gives no value."}}, "run_times": {"this_property": ["The learned potential PET-OMat, first guess at the structure, which DFT may not use (20 atoms): 9 s on 4 vCPUs (AMD EPYC).", "The learned potential PET-OMat, screening and relaxations of candidate slabs, 3 runs (at most 128 atoms): from 43 s (1 face) to 8.7 min (13 faces) on 16 vCPUs (AMD EPYC), summing to 11 min.", "r²SCAN+rVV10 relaxation in a fixed cell, 10 runs (cell with vacuum): from 18 s (20 atoms, 8 k-points, 5 steps) to 69 s (60 atoms, 4 k-points, 7 steps) on 16 vCPUs (AMD EPYC), summing to 5.5 min.", "r²SCAN+rVV10 single point, 11 runs (cell with vacuum): from 11 s (40 atoms, 3 k-points) to 52 s (60 atoms, 10 k-points) on 16 vCPUs (AMD EPYC), summing to 5.0 min.", "r²SCAN+rVV10 single point, 6 runs (20 atoms): from 18 s (30 k-points) to 27 s (15 k-points, cell with vacuum) on 4 vCPUs (AMD EPYC), summing to 2.0 min.", "r²SCAN+rVV10 single point with band energies, 5 runs (cell with vacuum): from 43 s (40 atoms, 15 k-points, bands at 18 k-points) to 2.2 min (60 atoms, 10 k-points, bands at 18 k-points) on 16 vCPUs (AMD EPYC), summing to 6.5 min.", "r²SCAN+rVV10 single point with band energies, 2 runs (20 atoms, bands at 1 k-point): 9 s (8 k-points) and 12 s (18 k-points) on 4 vCPUs (AMD EPYC).", "HSE06 single point with band energies (20 atoms, 8 k-points, bands at 3 k-points): 23 s on 32 vCPUs (AMD EPYC).", "HSE06 single point, 4 runs (cell with vacuum): from 29 s (20 atoms, 6 k-points) to 52 s (40 atoms, 3 k-points) on 16 vCPUs (AMD EPYC), summing to 2.7 min.", "Together these used 8.5 vCPU-hours.", "These runs were for 5 cuts of its faces together."]}}